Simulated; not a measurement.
{"formula": "Sc11Mg9Rh4", "space_group": "Cmmm", "property": "electric field gradients and quadrupole couplings", "method": {"name": "r²SCAN", "program": "dft", "known_error": "In our tests on 74 crystals, none a known magnet or with a U, 83 quadrupole couplings lay typically 10% from the measured ones, but small ones can be far off, and in four salts with nearly degenerate d orbitals Fe's Mössbauer splittings were mostly 1.6 to 3 times too large."}, "notes": ["The gradients are for atoms at rest. Vzz is the tensor's principal value of largest size. A coupling is the size of eQVzz/h, for the isotope's tabulated quadrupole moment Q (Stone, IAEA, INDC(NDS)-0833, 2021). A site's number counts its element's sites in the structure's order.", "The gradients are those of the magnetic state, whose order, uneven filling of the orbitals or slight distortion can give a site a gradient or an asymmetry that the structure's symmetry forbids. Where it makes a site's atoms differ, the largest is given. An NQR line leaves out the hyperfine field of that order, which would split it."], "caution": "Some of these results are doubtful; see the notes after them.", "values": {"sites": {"Sc1": {"Vzz_1e21_V_per_m2": -1.41, "asymmetry": 0.8, "Vzz_axis": "along c", "isotope": "45Sc", "quadrupole_coupling_size_MHz": 7.51, "highest_NQR_line_MHz": 1.5}, "Sc2": {"Vzz_1e21_V_per_m2": 3.77, "asymmetry": 0.24, "Vzz_axis": "along a", "isotope": "45Sc", "quadrupole_coupling_size_MHz": 20.0, "highest_NQR_line_MHz": 4.27}, "Sc3": {"Vzz_1e21_V_per_m2": -0.36, "asymmetry": 0.46, "Vzz_axis": "along c (towards a neighbouring Sc)", "isotope": "45Sc", "quadrupole_coupling_size_MHz": 1.94, "highest_NQR_line_MHz": 0.407}, "Sc4": {"Vzz_1e21_V_per_m2": 3.61, "asymmetry": 0.24, "Vzz_axis": "along b", "isotope": "45Sc", "quadrupole_coupling_size_MHz": 19.2, "highest_NQR_line_MHz": 4.09}, "Sc5": {"Vzz_1e21_V_per_m2": 2.17, "asymmetry": 0.56, "Vzz_axis": "at 88° to its shortest bond (to Rh)", "isotope": "45Sc", "quadrupole_coupling_size_MHz": 11.5, "highest_NQR_line_MHz": 2.39}, "Mg1": {"Vzz_1e21_V_per_m2": 1.76, "asymmetry": 0.11, "isotope": "25Mg", "quadrupole_coupling_size_MHz": 8.45, "highest_NQR_line_MHz": 2.53}, "Mg2": {"Vzz_1e21_V_per_m2": -0.41, "asymmetry": 0.65, "isotope": "25Mg", "quadrupole_coupling_size_MHz": 1.99, "highest_NQR_line_MHz": 0.558}, "Mg3": {"Vzz_1e21_V_per_m2": -0.37, "asymmetry": 0.27, "isotope": "25Mg", "quadrupole_coupling_size_MHz": 1.76, "highest_NQR_line_MHz": 0.521}, "Rh": {"Vzz_1e21_V_per_m2": 5.7, "asymmetry": 0.77}}}, "structure": {"cell": {"a": 13.957, "b": 21.03, "c": 3.457}, "sites": [["Sc", "2a", 0, 0, 0], ["Sc", "4g", 0.3069, 0, 0], ["Sc", "4i", 0, 0.1549, 0], ["Sc", "4i", 0, 0.3672, 0], ["Sc", "8p", 0.2459, 0.3348, 0], ["Mg", "2c", 0.5, 0, 0.5], ["Mg", "8q", 0.11, 0.2554, 0.5], ["Mg", "8q", 0.1448, 0.0731, 0.5], ["Rh", "8q", 0.1434, 0.4019, 0.5]], "relaxed_in": "r²SCAN", "starting_structure": "a calculated one from the Alexandria database"}, "ground_state": {"method": "r²SCAN", "program": "dft", "energy_above_hull_meV_per_atom": 8, "magnetic_order": "ferromagnetic", "kind_of_order_is_decided_in_this_method": false}, "notes_on_the_results": {"notes": ["At Sc3, a coarser mesh of k-points changes the gradient by 5%.", "At Mg1, Mg2, Mg3 and Rh, a coarser mesh of k-points may change the gradient by up to a quarter, or by 0.04 × 10²¹ V/m² where it is small.", "The remaining notes are on the crystal's structure and ground state.", "The magnetic order is undecided, since the lowest states are too close to rank with confidence. DFT often gives a metal weak moments that the real one lacks, so this one's may not be real."]}, "run_times": {"this_property": ["r²SCAN single point with electric field gradients, 2 runs (24 atoms, spin-polarised): 82 s (168 k-points) and 2.2 min (360 k-points) on 16 vCPUs (AMD EPYC)."]}}